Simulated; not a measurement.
{"formula": "Tl2Ag2CdF6", "space_group": "C2/m", "property": "relaxed structure and formation energy", "method": {"name": "r²SCAN", "program": "our DFT code", "known_error": "On oxides and halides in our tests, it missed measured formation enthalpies by 0.07 eV per atom and volumes by 1% on average. Its competing phases and elements may have used any of our builds. Put on one zero, their energies agreed within 0.13 meV per atom in nine of ten, but about one magnetic run in fifty ended in another state."}, "notes": ["DFT took every step of the relaxation. No distortion of lower symmetry was looked for, except any that an order of spins or orbitals brings, so the crystal may be unstable against one.", "The values with spin–orbit coupling rest on a further run, with no atom moved. All the others leave it out. In our tests on six compounds, our DFT code and VASP differed by 0.01 eV per atom on average in the coupling's effect on the formation energy.", "The hull is built from a list of measured and predicted phases of these elements, in the same method. Most of those were relaxed by a learned potential and then loosely by DFT, which in a few left the potential's cell as it was.", "In our tests the cohesive energies of 22 transition metals missed by 0.4 eV per atom on average, and a compound carries its elements' errors in proportion.", "Without spin–orbit coupling, which lowers free atoms of Tl, Pb, Bi and Po, the cohesive energy is too high.", "A label such as F1 counts that element's sites, in the structure's order.", "The formation energy is relative to hcp Tl, fcc Ag, hcp Cd and F₂ molecules.", "Our list of phases has no other structure of this formula, so none was compared.", "r²SCAN puts Cu's and Ag's filled d levels too high, so such a compound's gap is typically 1 to 2 eV too narrow, and can close."], "caution": "Some of these results are doubtful; see the notes after them.", "values": {"formation_energy_eV_per_atom": -1.753, "energy_above_hull_meV_per_atom": 61, "cohesive_energy_eV_per_atom": 3.23, "band_gap_eV": 2.88, "gap_is_direct": false, "least_direct_gap_eV": 2.99, "density_g_per_cm3": 7.13, "volume_Å3_per_atom": 18.01, "magnetic_order": "none", "formation_energy_with_spin_orbit_eV_per_atom": -1.719, "band_gap_with_spin_orbit_eV": 2.79, "least_direct_gap_with_spin_orbit_eV": 2.89, "dimensions_of_bonding": 3, "is_polar": false, "nearest_neighbours_Å": {"Ag–F": 2.14, "Cd–F": 2.19, "Tl–F": 2.57}, "neighbours": {"Tl": "6 F (2 at 2.57, 2 at 2.63 and 2 at 3.08 Å) and 1 Ag at 3.04 Å [1 more F at 3.37 Å]", "Ag": "3 F (1 at 2.14 and 2 at 2.28 Å), 1 Ag at 2.87 Å and 1 Tl at 3.04 Å [AgF₃, flat, with angles of 77 and 141°]", "Cd": "6 F (2 at 2.19 and 4 at 2.24 Å) [CdF₆ octahedron, angles 83 to 97°]", "F1": "1 Ag at 2.14 Å, 1 Cd at 2.19 Å (Ag–F–Cd 178°) and 2 Tl at 3.08 Å", "F2": "1 Cd at 2.24 Å, 1 Ag at 2.28 Å (Cd–F–Ag 116°) and 2 Tl at 2.57 and 2.63 Å"}, "shortest_distances_of_other_pairs_Å": {"Tl–Cd": 3.76, "Ag–Cd": 3.83}, "lowest_mixture_of_other_formulas": [{"formula": "Tl3F5", "space_group": "Pnma", "share_of_atoms": 0.364, "formation_energy_eV_per_atom": -2.007, "structure_is_from": "Alexandria"}, {"formula": "Ag2F", "space_group": "P-3m1", "share_of_atoms": 0.273, "formation_energy_eV_per_atom": -0.847, "structure_is_from": "the Materials Project"}, {"formula": "TlCdF3", "space_group": "Pbam", "share_of_atoms": 0.227, "formation_energy_eV_per_atom": -2.26, "structure_is_from": "the Materials Project"}, {"formula": "CdF2", "space_group": "Fm-3m", "share_of_atoms": 0.136, "formation_energy_eV_per_atom": -2.495, "structure_is_from": "the Materials Project"}], "energy_above_that_mixture_meV_per_atom": 61, "lower_form_from_a_second_start": {"space_group": "C2/m", "cell": {"a": 11.578, "b": 6.025, "c": 6.197, "beta": 117.48}, "sites": [["Tl", "4i", 0.2521, 0, 0.8327], ["Ag", "4i", 0.3981, 0, 0.5613], ["Cd", "2a", 0, 0, 0], ["F", "4i", 0.2162, 0, 0.2153], ["F", "8j", 0.0581, 0.2529, 0.804]]}}, "structure": {"cell": {"a": 11.367, "b": 5.795, "c": 7.199, "beta": 123.32}, "sites": [["Tl", "4i", 0.2349, 0, 0.7837], ["Ag", "4i", 0.4199, 0, 0.5997], ["Cd", "2a", 0, 0, 0], ["F", "4i", 0.2141, 0, 0.2987], ["F", "8j", 0.0829, 0.2552, 0.8652]], "relaxed_in": "r²SCAN", "before_relaxation": {"source": "a calculated one from the Alexandria database", "space_group": "C2/m", "cell": {"a": 11.946, "b": 6.062, "c": 6.849, "beta": 122.48}, "sites": [["Tl", "4i", 0.2368, 0, 0.789], ["Ag", "4i", 0.4164, 0, 0.5937], ["Cd", "2a", 0, 0, 0], ["F", "4i", 0.2066, 0, 0.3119], ["F", "8j", 0.0765, 0.2515, 0.8489]]}}, "notes_on_the_results": {"notes": ["Through its 6 F, Tl shares edges with 2 Tl, 1 Ag and 3 Cd, and corners with 2 Tl (Tl–F–Tl 141°) and 4 Ag. Through its 3 F, Ag shares an edge with 1 Tl, and corners with 4 Tl and 3 Cd. Through its 6 F, Cd shares edges with 6 Tl, and corners with 6 Ag.", "Started from a learned potential's guess instead, DFT relaxes the crystal into another form, with space group C2/m and 17.43 Å³ per atom, which is 4 meV per atom lower.", "Neighbours in that form: Tl has 7 F at 2.59 to 3.07 Å and 1 Ag at 2.88 Å [1 more F at 3.65 Å]. Ag has 3 F (1 at 2.21 and 2 at 2.31 Å), 1 Ag at 2.79 Å and 1 Tl at 2.88 Å [AgF₃, with angles of 80 and 139°]. Cd has 6 F (2 at 2.23 and 4 at 2.24 Å) [CdF₆ octahedron, angles 78 to 102°]. F1 has 1 Ag at 2.21 Å, 1 Cd at 2.23 Å (Ag–F–Cd 153°) and 3 Tl (1 at 2.59 and 2 at 3.07 Å). F2 has 1 Cd at 2.24 Å, 1 Ag at 2.31 Å (Cd–F–Ag 116°) and 2 Tl at 2.65 and 2.75 Å. The shortest Tl–Cd distance is 3.52 Å, Tl–Tl 3.67 Å and Ag–Cd 3.86 Å.", "The other values and the later notes are of the crystal, and not of that form.", "No moments survive from a start with parallel spins.", "The band gap is indirect, from a point near k = (0.99, 0.37, −0.52) to the zone-boundary point k = (1, 0, 0). The least direct gap lies at a point near k = (1.14, 0, −0.19). Here k is in the reciprocal axes of the conventional cell."]}, "run_times": {"relaxation_and_ground_state": ["The learned potential PET-MAD, first guess at the structure, which DFT may not use (11 atoms): 10 s on 4 vCPUs (AMD EPYC).", "Our DFT code, r²SCAN single point, 5 runs (11 atoms): from 13 s (60 k-points, spin-polarised) to 19 s (48 k-points, spin-polarised) on 4 vCPUs (Intel Xeon), summing to 74 s.", "Our DFT code, r²SCAN relaxation, 4 runs (11 atoms): from 8 s (48 k-points, 3 steps) to 23 s (60 k-points, 7 steps) on 4 vCPUs, summing to 67 s.", "Our DFT code, r²SCAN single point with band energies (11 atoms, 48 k-points, bands at 104 k-points): 6 s on 16 vCPUs (Intel Xeon).", "Our DFT code, r²SCAN single point with band energies, 3 runs (11 atoms, 48 k-points): from 8 s (bands at 10 k-points) to 10 s (bands at 27 k-points) on 4 vCPUs (Intel Xeon), summing to 28 s.", "Our DFT code, r²SCAN+SOC single point with band energies (11 atoms, 36 k-points, bands at 13 k-points): 8 s on 16 vCPUs (Intel Xeon).", "Together these used 16 vCPU-minutes."]}}